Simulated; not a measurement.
{"formula": "Cu2V6O15", "space_group": "P-1", "property": "surface energy and work function", "of": {"face": "(0 0 1)", "terminations": ["2 V, with 2 O at 0.17 Å beneath it as cut", "Cu, with Cu at 0.08 Å and 2 O at 0.79 Å beneath it as cut"]}, "method": {"name": "r²SCAN on a slab", "program": "dft", "known_error": "In our r²SCAN tests on four faces of Fe and Ni, work functions were 0.25 to 1.0 eV too low, and Fe's mean surface energy matched measurement; other magnets' are untested."}, "notes": ["The slab was started in the crystal's magnetic order, and no other was tried at the face.", "The surface stress is rough: in our test on one face of a metal, it went from 0.8 to 1.9 N/m with the mesh and the thickness.", "The moments are sizes, for each element's outermost atoms, however deep those lie. Each is within a sphere whose radius is about 0.4 of its atom's shortest bond, so a change in that bond at the face changes the value by that alone.", "The cut breaks 5.4 Cu–O (1.85 to 2.52 Å) and 3.6 V–O (1.76 to 1.81 Å) bonds per nm², for the two new faces together.", "The slab's two sides differ, so its energy and stress are their means, and any pair of numbers is in the order of the terminations.", "The slab's atoms weren't shaken in DFT, so any distortion that orders the orbitals at the face may have been missed. In our tests with a U on six faces whose ions have a choice of orbitals, shaking lowered two surface energies, by 12 and 23%.", "The slab is bare and stoichiometric. A learned potential (PET-OMat) chose its cut and starting positions, from which r²SCAN relaxed it, with its middle held. A reconstruction may have been missed, and no other thickness was tried.", "The remaining notes are on the crystal's structure and ground state.", "Without a U, r²SCAN can turn an insulating oxide or halide with moments into a metal.", "r²SCAN can give a metal moments that are too large, or that the real one lacks, and can choose the wrong order."], "caution": "Some of these results are doubtful; see the notes after them.", "values": {"mean_surface_energy_J_per_m2": 0.76, "work_function_eV": [4.3, 5.34], "mean_tensile_surface_stress_averaged_over_directions_N_per_m": 0.4, "outer_atoms_move_out_from_slab_middle_A": [{"V": -0.19}, {"Cu": -0.84}], "moment_within_spheres_of_topmost_atoms_μB": [{"V": 0.7}, {"V": 0.32}], "their_moment_within_spheres_in_the_crystal_μB": [{"V": 0.28}, {"V": 0.4}]}, "structure": {"cell": {"a": 3.625, "b": 7.807, "c": 10.036, "alpha": 105.36, "beta": 90.42, "gamma": 103.27}, "sites": [["Cu", "2i", 0.4538, 0.0646, 0.3506], ["V", "2i", 0.1159, 0.2259, 0.1173], ["V", "2i", 0.2865, 0.5767, 0.4083], ["V", "2i", 0.3337, 0.664, 0.0935], ["O", "1a", 0, 0, 0], ["O", "2i", 0.1108, 0.1933, 0.2734], ["O", "2i", 0.188, 0.3764, 0.9564], ["O", "2i", 0.244, 0.4859, 0.5742], ["O", "2i", 0.2614, 0.5232, 0.2235], ["O", "2i", 0.3652, 0.735, 0.9165], ["O", "2i", 0.4014, 0.8006, 0.4665], ["O", "2i", 0.4352, 0.8644, 0.2043]], "relaxed_in": "r²SCAN", "starting_structure": "a calculated one from the Materials Project", "slab": {"atoms": 92, "thickness_A": 19.3, "surface_cell": {"a": 3.63, "b": 15.2, "gamma": 89.8}}}, "ground_state": {"method": "r²SCAN", "program": "dft", "energy_above_hull_meV_per_atom": 0, "magnetic_order": "ferrimagnetic", "kind_of_order_is_decided_in_this_method": false}, "notes_on_the_results": {"notes": ["Relaxing moves Cu atoms by up to 1.0 Å, so the values are of a face that has rearranged, and may no longer end as it was cut.", "In r²SCAN+U (U = 1 eV on V) the crystal is a metal. Here it's relaxed and cut without the U, which our slabs keep only for closed shells, or for magnets with a clear gap. The slab's d or f electrons may still have settled in other orbitals than the crystal's, which isn't checked directly.", "Another cut of this face gives 0.89 J/m², as the mean of its two sides.", "The remaining notes are on the crystal's structure and ground state.", "The magnetic order is undecided, since the lowest states are too close to rank with confidence.", "In its magnetic order, a distortion shifts atoms by up to 0.10 Å, which is averaged out in the structure that is given."]}, "run_times": {"this_property": ["The learned potential PET-OMat, first guess at the structure, which DFT may not use (46 atoms): 18 s on 4 vCPUs (AMD EPYC).", "The learned potential PET-OMat, screening and relaxations of candidate slabs, 5 runs: from 9 s (at most 96 atoms) to 18 min (at most 156 atoms, 5 faces) on 16 vCPUs (AMD EPYC), summing to 37 min.", "r²SCAN relaxation in a fixed cell, 5 runs (spin-polarised, cell with vacuum): from 8.6 min (138 atoms, 20 k-points, 7 steps) to 21 min (92 atoms, 30 k-points, 13 steps) on 16 vCPUs (AMD EPYC), summing to 67 min.", "r²SCAN single point, 8 runs (spin-polarised): from 4.8 min (46 atoms, 390 k-points) to 18 min (92 atoms, 60 k-points, cell with vacuum) on 16 vCPUs (AMD EPYC), summing to 71 min.", "r²SCAN single point with band energies (138 atoms, 24 k-points, bands at 14 k-points, spin-polarised, cell with vacuum): 12 min on 16 vCPUs (AMD EPYC).", "Together these used 50 vCPU-hours.", "These runs were for 5 cuts of its faces together."]}}